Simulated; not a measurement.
{"film": "amorphous Si₃N₄", "guest": "Ge", "charge": "0", "method": "Plane-wave PAW DFT in our DFT code, at Γ, in fixed periodic cells with one added atom of the guest. Many starts were proposed by a learned potential, and r²SCAN found every structure here, with a cutoff of 330 eV, coarse grids and a held total spin. Energies are single points at those structures, with a free spin and the program's search for lower electronic states, in r²SCAN, r²SCAN+rVV10 and PBEsol at 570 eV, and in HSE06 and DD-PBE0 at 510 eV. (The cutoffs are smooth, and the program's warnings quote their upper ends, 10% higher.) Another method may prefer another site, spin or path than r²SCAN's. DD-PBE0 is PBE0 with 1/ε∞ of exact exchange, here 0.24. A full shell with a wide gap was tested for a magnetic state only in r²SCAN. There is no spin–orbit coupling, and no thermal or zero-point term. A cell's highest filled and lowest empty Kohn–Sham levels are given where they lie at the guest, shifted for its images, which can put them outside the gap.", "cells": "The film is modelled by 6 periodic cells, with no surface, which were chosen from 32 for a low energy, a wide gap and few dangling bonds. First learned NEP potentials quenched them from the melt at a median rate of about 20 K/ps and a chosen density, with springs against gas molecules, and the learned PET-MAD-S 1.6 annealed those. r²SCAN, in an earlier build of our DFT code, then aged each by keeping whichever of over 100 local disturbances lowered it, and r²SCAN+rVV10 relaxed it to zero stress. This record uses 4 of them.", "check_against_measurements": "This film and charge haven't been checked. In the method's main check, which it missed, singly charged ions' barriers in SiO₂ and As₂Se₃ were about a quarter too low. Six looser comparisons were from 56% too low to 31% too high, and four disputed or doubtful measurements were missed by factors of 2 to 9.", "known_errors": "Cells' barriers scatter by a median 21% of their mean. A missed chain leaves a barrier too high, and a missed site too low. Searched twice as hard from another seed, 11 barriers under 2.8 eV moved by a mean of 7% (37% at worst). Higher ones are usually too high: 11 moved by a mean of 12% (39% at worst), mostly downwards. The RPA, at r²SCAN's structures, differed from 113 full shells' barriers by a mean of 4%, and VASP's r²SCAN from 14 barriers by 1%. In cells four times as large, 9 barriers at charge +1 moved by a mean of 1.4%, and 3 other saddles weren't found again. Real films have rarer and deeper traps, and other defects, than a few small cells do.", "film_alone": {"atoms_in_a_cell": {"N": 64, "Si": 48}, "density_g_per_cm3": 3.08, "r²SCAN_permittivity_at_Γ_as_a_median_of_three_cells": {"static": 8.44, "optical": 4.11}, "gap_at_Γ_eV": {"r²SCAN": 3.44, "r²SCAN+rVV10": 3.4, "PBEsol": 2.91, "HSE06": 4.31, "DD-PBE0": 4.98}, "flaws_summed_over_these_cells": {"N with 4 bonds": 14, "N with 2 bonds": 8, "Si with 5 bonds": 6}}, "definitions": "A cell's barrier is the highest top on the lowest chain of hops found that takes the guest from its lowest site to a site at least 10 Å away, and counts from the lowest site. The search, in r²SCAN, pulled the guest from the low sites in many directions, ran elastic bands between some of them, converged the saddles that mattered, and relaxed to both sides of each. The other methods were run only at the first site and r²SCAN's one or two highest tops, so they can miss their own highest. It's that atom's own barrier, with no field and no other defect. The charge is the whole cell's, and the barrier has no correction for its images. The film's strain energy is that of its atoms as they stand, with the guest taken away, over the untouched film. Its lasting change compares the last site with the first, each emptied and relaxed. Two of the film's atoms count as bonded up to 0.33 Å over their covalent radii's sum, unless both are Si, Ge, B or P and they share two or more N, O or C neighbours. A bond is listed as broken or made only if their distance also changes by over 0.5 Å, and a metal's contacts with metals, Si or Ge aren't listed.", "this_charge's_mean_energy_over_the_stablest_at_mid-gap_eV": {"r²SCAN": 0.0, "HSE06": 0.0}, "mean_barrier_eV": {"r²SCAN": 4.37, "r²SCAN+rVV10": 4.38, "PBEsol": 4.02, "HSE06": 4.36, "DD-PBE0": 4.37}, "methods_spread_percent_of_r²SCAN's": 8, "methods_agree_on_the_cells'_order": true, "rates": {"about": "log₁₀ of the rate a second of such a move, from each method's mean barrier, with an assumed prefactor of 10¹³ a second, no field, and the film and the charge unchanged. An error of 0.2 eV is 1.5 powers of ten at 400 °C.", "100 °C": {"r²SCAN": -46.0, "r²SCAN+rVV10": -46.2, "PBEsol": -41.3, "HSE06": -45.9, "DD-PBE0": -46.0, "r²SCAN's_slowest_and_fastest_cells": [-56.2, -37.0]}, "400 °C": {"r²SCAN": -19.7, "r²SCAN+rVV10": -19.8, "PBEsol": -17.1, "HSE06": -19.6, "DD-PBE0": -19.7, "r²SCAN's_slowest_and_fastest_cells": [-25.3, -14.7]}}, "by_cell": {"cell 1": {"search": "4 paths that a learned potential proposed, 980 pulls (338 of them drawing together atoms of the film that had lost a bond) and 22 bands met 253 sites and 75 converged saddles, in 32,046 force calls, of which the last 7,558 gained little or nothing.", "barrier_eV": {"r²SCAN": 3.7, "r²SCAN+rVV10": 3.6, "PBEsol": 3.02, "HSE06": 3.86, "DD-PBE0": 3.84}, "r²SCAN": {"lowest_site": {"film's_bonds_changed": {"broken": {"Si–N": 6}, "made": {"Si–N": 6}}, "neighbours_Å": "N 2.01, N 2.04, Si 2.33, Si 2.58", "guest's_Bader_charge_e": 0.15, "cell's_moment_μB": 0, "highest_filled_level": {"over_the_film's_valence_edge_eV": 0.45, "share_on_the_guest": 0.26}, "film's_strain_energy_eV": 2.41, "atoms_within_3.6_Å_of_the_guest_xyz": "N -0.98 1.67 -0.52; N -1.84 -0.89 0.09; Si 0.14 0.14 2.32; Si 1.49 -1.78 -1.12; Si -2.42 0.97 -0.04; N 1.56 -2.23 0.56; N 2.16 -0.36 -1.89; Si -1.51 -2.09 -1.34; Si 1.21 0.96 -2.56; Si 0.03 3.06 -0.61; N 0.07 -2.63 -1.74; N -0.06 1.81 2.64; N 1.74 -0.25 2.68; N -1.23 -0.82 2.85; Si -2.38 -1.46 1.69; N -0.27 0.36 -3.32; N 1.19 2.56 -1.81; Si 2.37 -1.57 1.91; N -2.70 1.46 1.59"}, "highest_top": {"distance_from_the_lowest_site_Å": 10.5, "film's_bonds_changed_since_then": {"broken": {"Si–N": 6}, "made": {"Si–N": 7}}, "neighbours_Å": "N 2.19, N 2.27, Si 2.39, Si 2.65", "guest's_Bader_charge_e": 0.41, "cell's_moment_μB": 0, "highest_filled_level": {"over_the_film's_valence_edge_eV": 1.46, "share_on_the_guest": 0.3}, "lowest_empty_level": {"over_the_film's_valence_edge_eV": 2.69, "share_on_the_guest": 0.36}, "film's_strain_energy_eV": 2.25, "atoms_within_3.6_Å_of_the_guest_xyz": "N 0.82 0.45 -1.98; N -1.88 -1.06 0.69; Si 0.34 -1.58 -1.76; Si 2.10 -1.29 0.96; Si 0.99 2.17 -1.20; N -0.81 2.05 -1.52; N -1.31 -0.85 -2.17; N 2.34 -1.26 -0.90; Si -0.74 -2.05 1.81; N 0.80 -2.47 1.18; Si -0.82 0.73 -2.66; Si -2.48 -1.25 -1.00; N 1.96 -0.22 2.31; N 1.35 2.84 0.49; Si 2.49 0.14 -1.97; N 2.80 1.59 -1.19; N -0.50 -1.26 3.30"}, "hops": [{"top_eV": 3.2, "neighbours_at_the_top_Å": "N 2.21, Si 2.32, N 2.35", "next_site_eV": 1.81, "neighbours_there_Å": "N 1.89, Si 2.37, N 2.39, N 2.49", "guest_moves_Å": 2.3, "film's_largest_move_Å": 1.3}, {"top_eV": 2.97, "neighbours_at_the_top_Å": "N 1.94, N 2.35, N 2.49, Si 2.54", "next_site_eV": 0.72, "neighbours_there_Å": "N 1.95, N 2.07, Si 2.36", "guest_moves_Å": 1.0, "film's_largest_move_Å": 1.3, "lesser_sites_passed": 1}, {"top_eV": 2.68, "neighbours_at_the_top_Å": "N 2.05, Si 2.20, N 2.25, Si 2.41, Si 2.88", "next_site_eV": 0.28, "neighbours_there_Å": "N 2.04, N 2.06, N 2.42", "guest_moves_Å": 5.6, "film's_largest_move_Å": 1.5, "lesser_sites_passed": 2}, {"top_eV": 1.89, "neighbours_at_the_top_Å": "N 2.16, N 2.22, Si 2.42", "next_site_eV": 0.97, "neighbours_there_Å": "N 2.29, Si 2.33, N 2.33", "guest_moves_Å": 1.9, "film's_largest_move_Å": 1.3, "lesser_sites_passed": 2}, {"top_eV": 1.84, "neighbours_at_the_top_Å": "N 2.31, N 2.33, Si 2.43", "next_site_eV": 0.37, "neighbours_there_Å": "N 2.44, Si 2.49, N 2.50", "guest_moves_Å": 0.5, "film's_largest_move_Å": 1.5, "lesser_sites_passed": 1}, {"top_eV": 3.7, "neighbours_at_the_top_Å": "N 2.19, N 2.27, Si 2.39, Si 2.65", "next_site_eV": 3.2, "neighbours_there_Å": "N 1.83, N 1.89, Si 2.20, Si 2.24", "guest_moves_Å": 2.9, "film's_largest_move_Å": 1.0, "lesser_sites_passed": 3}], "film's_bonds_changed_at_the_end": {"broken": {"Si–N": 8}, "made": {"Si–N": 8}}, "lasting_change_in_the_film_eV": 0.07}}, "cell 2": {"search": "15 paths that a learned potential proposed, 726 pulls (294 of them drawing together atoms of the film that had lost a bond) and 18 bands met 213 sites and 86 converged saddles, in 21,460 force calls, of which the last 7,574 gained little or nothing.", "barrier_eV": {"r²SCAN": 4.14, "r²SCAN+rVV10": 4.16, "PBEsol": 3.64, "HSE06": 4.03, "DD-PBE0": 4.04}, "r²SCAN": {"lowest_site": {"film's_bonds_changed": {"broken": {"Si–N": 6}, "made": {"Si–N": 4}}, "neighbours_Å": "N 1.85, N 1.92, Si 2.28, Si 2.33", "guest's_Bader_charge_e": 0.55, "cell's_moment_μB": 0, "film's_strain_energy_eV": 6.39, "atoms_within_3.6_Å_of_the_guest_xyz": "N -1.68 0.41 -0.65; N 1.03 1.59 0.27; Si 0.95 -1.78 -1.05; Si -1.18 -1.36 1.48; N 0.78 -2.50 0.49; Si -2.58 0.82 0.72; Si 0.14 2.30 1.63; N -1.56 1.98 1.44; Si -1.68 0.69 -2.28; Si 2.07 1.87 -1.09; N -0.53 -0.33 -3.07; N 2.03 0.66 -2.34; N 2.42 -0.95 1.84; N -2.65 -0.56 1.79; N -0.25 -1.51 2.92; N -1.73 -2.82 0.68; N 2.64 -1.73 -1.29; Si 1.25 -2.16 2.34; N 0.95 1.49 2.97"}, "highest_top": {"distance_from_the_lowest_site_Å": 6.2, "film's_bonds_changed_since_then": {"broken": {"Si–N": 6}, "made": {"Si–N": 8, "Si–Si": 1}}, "neighbours_Å": "N 1.89, N 2.20, N 2.39, Si 2.63", "guest's_Bader_charge_e": 1.11, "cell's_moment_μB": 0, "film's_strain_energy_eV": 6.62, "atoms_within_3.6_Å_of_the_guest_xyz": "N -1.80 -0.37 -0.41; N 1.40 -0.19 -1.69; N -0.63 -1.28 1.92; N 0.99 2.39 -0.26; Si -2.01 -1.42 0.85; Si 2.10 1.34 -0.83; N -0.79 1.54 2.06; N 2.74 0.73 0.67; Si 0.40 2.60 1.30; Si -0.15 0.16 2.93; N -1.11 0.56 -2.72; Si -1.24 2.20 -1.83; Si -2.31 -0.68 -2.05; Si 0.45 0.01 -3.18; N 0.01 -3.18 -1.19; N 1.58 0.11 3.03; Si 2.72 -1.27 -1.90"}, "hops": [{"top_eV": 2.6, "neighbours_at_the_top_Å": "N 2.00, N 2.24, Si 2.67, Si 2.77, Si 2.90", "next_site_eV": 1.17, "neighbours_there_Å": "N 1.96, N 2.11, Si 2.71, Si 2.73", "guest_moves_Å": 0.6, "film's_largest_move_Å": 1.7, "lesser_sites_passed": 1}, {"top_eV": 2.57, "neighbours_at_the_top_Å": "N 1.98, N 2.06, Si 2.74", "next_site_eV": 0.48, "neighbours_there_Å": "N 2.00, N 2.01, Si 2.37, Si 2.78", "guest_moves_Å": 0.8, "film's_largest_move_Å": 1.9, "lesser_sites_passed": 3}, {"top_eV": 3.48, "neighbours_at_the_top_Å": "N 2.15, Si 2.16, N 2.33, Si 2.67", "next_site_eV": 2.18, "neighbours_there_Å": "N 1.99, N 1.99, Si 2.31, Si 2.32, N 2.42", "guest_moves_Å": 2.6, "film's_largest_move_Å": 0.9, "lesser_sites_passed": 2}, {"top_eV": 3.43, "neighbours_at_the_top_Å": "N 1.77, Si 2.66, Si 2.74", "next_site_eV": 1.21, "neighbours_there_Å": "N 1.84, Si 2.27, Si 2.66", "guest_moves_Å": 3.5, "film's_largest_move_Å": 0.8, "lesser_sites_passed": 7}, {"top_eV": 4.14, "neighbours_at_the_top_Å": "N 1.89, N 2.20, N 2.39, Si 2.63", "next_site_eV": 1.06, "neighbours_there_Å": "N 2.08, N 2.08, Si 2.45, Si 2.65", "guest_moves_Å": 5.1, "film's_largest_move_Å": 0.7, "lesser_sites_passed": 8}, {"top_eV": 3.95, "top_is": "the highest point of a pull or a band, as no saddle converged", "neighbours_at_the_top_Å": "N 2.04, N 2.30, N 2.30, Si 2.34, Si 2.44, N 2.45, Si 2.58", "next_site_eV": 2.46, "neighbours_there_Å": "N 1.80, N 2.07, Si 2.25, Si 2.55", "guest_moves_Å": 4.1, "film's_largest_move_Å": 1.2, "lesser_sites_passed": 4}], "film's_bonds_changed_at_the_end": {"broken": {"Si–N": 6}, "made": {"Si–N": 7}}, "lasting_change_in_the_film_eV": 0.29}}, "cell 3": {"search": "5 paths that a learned potential proposed, 323 pulls (83 of them drawing together atoms of the film that had lost a bond) and 15 bands met 108 sites and 24 converged saddles, in 11,162 force calls, of which the last 7,429 gained little or nothing.", "barrier_eV": {"r²SCAN": 5.12, "r²SCAN+rVV10": 5.19, "PBEsol": 5.03, "HSE06": 5.11, "DD-PBE0": 5.12}, "r²SCAN": {"lowest_site": {"film's_bonds_changed": {"broken": {"Si–N": 2}, "made": {"Si–N": 1}}, "neighbours_Å": "N 2.00, N 2.45, Si 2.73", "guest's_Bader_charge_e": 0.69, "cell's_moment_μB": 0, "highest_filled_level": {"over_the_film's_valence_edge_eV": 0.53, "share_on_the_guest": 0.31}, "film's_strain_energy_eV": 3.35, "atoms_within_3.6_Å_of_the_guest_xyz": "N 1.31 -1.00 1.13; N -0.83 0.22 2.29; N -0.71 0.06 -2.43; Si 0.07 -1.30 2.23; Si -1.82 -1.93 -0.65; N 1.43 -1.69 -2.27; Si 0.36 1.33 -2.88; Si -0.15 -1.57 -2.81; N -0.59 -2.79 1.60; N -2.87 -0.77 -1.40; Si 0.10 1.78 2.78; N 1.77 1.93 -2.19; N -3.05 1.27 0.86; N 3.07 1.68 -0.03; Si -2.62 0.46 2.34; N -1.06 -2.74 -2.02; N 1.74 2.18 2.22"}, "highest_top": {"distance_from_the_lowest_site_Å": 3.9, "film's_bonds_changed_since_then": {"broken": {"Si–N": 2}, "made": {"Si–N": 3}}, "neighbours_Å": "N 1.83, Si 2.07, N 2.09, Si 2.17", "guest's_Bader_charge_e": -0.09, "cell's_moment_μB": 0, "highest_filled_level": {"over_the_film's_valence_edge_eV": 1.09, "share_on_the_guest": 0.27}, "film's_strain_energy_eV": 6.24, "atoms_within_3.6_Å_of_the_guest_xyz": "N -0.06 -0.99 -1.54; Si -1.00 -0.70 1.67; N -1.92 0.42 0.70; Si 1.02 0.39 -1.87; N 0.02 0.11 2.81; N 1.71 2.03 -1.21; Si -1.46 -1.50 -2.19; Si 1.44 1.14 2.49; N 2.35 -0.73 -2.01; N 0.93 2.59 1.73; N 0.13 1.37 -3.01; N -1.80 -2.21 1.72; Si 1.29 3.15 0.09; N -0.33 3.36 -0.49; Si 0.02 2.85 -2.09; N -2.22 -0.07 -2.77"}, "hops": [{"top_eV": 1.13, "neighbours_at_the_top_Å": "N 2.03, Si 2.45, N 2.50", "next_site_eV": 0.15, "neighbours_there_Å": "N 1.89, N 2.22, Si 2.36, Si 2.55", "guest_moves_Å": 1.2, "film's_largest_move_Å": 1.2, "lesser_sites_passed": 2}, {"top_eV": 5.12, "neighbours_at_the_top_Å": "N 1.83, Si 2.07, N 2.09, Si 2.17", "next_site_eV": 2.26, "neighbours_there_Å": "N 2.09, N 2.17, Si 2.23", "guest_moves_Å": 5.5, "film's_largest_move_Å": 0.7, "lesser_sites_passed": 1}, {"top_eV": 3.19, "neighbours_at_the_top_Å": "N 2.24, Si 2.35, N 2.35, Si 2.52", "next_site_eV": 1.43, "neighbours_there_Å": "N 1.95, N 2.07, Si 2.33, Si 2.79", "guest_moves_Å": 1.5, "film's_largest_move_Å": 0.6}, {"top_eV": 3.48, "neighbours_at_the_top_Å": "N 1.99, N 2.00, Si 2.54, Si 2.69", "next_site_eV": 3.01, "neighbours_there_Å": "N 1.99, N 2.02, N 2.29, N 2.41, Si 2.60", "guest_moves_Å": 0.4, "film's_largest_move_Å": 0.9}, {"top_eV": 4.16, "neighbours_at_the_top_Å": "N 1.83, N 1.92, Si 2.39", "next_site_eV": 2.97, "neighbours_there_Å": "N 1.83, N 1.85, N 1.92, Si 2.26, N 2.46", "guest_moves_Å": 1.8, "film's_largest_move_Å": 0.5}, {"top_eV": 4.58, "neighbours_at_the_top_Å": "N 1.77, N 1.79, Si 2.19, N 2.24", "next_site_eV": 1.01, "neighbours_there_Å": "N 1.86, N 1.96, N 2.20, Si 2.52", "guest_moves_Å": 2.9, "film's_largest_move_Å": 1.0, "lesser_sites_passed": 3}], "film's_bonds_changed_at_the_end": {"broken": {"Si–N": 2}, "made": {"Si–N": 1, "Si–Si": 1}}, "lasting_change_in_the_film_eV": 0.0}}, "cell 4": {"search": "3 paths that a learned potential proposed, 664 pulls (244 of them drawing together atoms of the film that had lost a bond) and 13 bands met 190 sites and 45 converged saddles, in 20,721 force calls, of which the last 7,459 gained little or nothing.", "barrier_eV": {"r²SCAN": 4.52, "r²SCAN+rVV10": 4.55, "PBEsol": 4.39, "HSE06": 4.46, "DD-PBE0": 4.48}, "r²SCAN": {"lowest_site": {"film's_bonds_changed": {"broken": {"Si–N": 2}, "made": {"Si–N": 1, "Si–Si": 1}}, "neighbours_Å": "N 1.87, N 2.29, N 2.38", "guest's_Bader_charge_e": 1.14, "cell's_moment_μB": 0, "lowest_empty_level": {"over_the_film's_valence_edge_eV": 3.41, "share_on_the_guest": 0.34}, "film's_strain_energy_eV": 3.34, "atoms_within_3.6_Å_of_the_guest_xyz": "N 0.32 -1.10 1.48; N 1.87 1.31 0.00; N -1.07 1.74 1.22; N 1.45 -2.20 -0.75; Si 0.74 -2.60 0.75; N 0.58 1.43 -2.37; Si 1.26 2.52 -1.15; Si -2.44 1.99 0.10; Si 1.14 -0.61 2.90; Si -1.48 0.96 2.77; Si 2.31 1.72 1.64; N -1.84 2.40 -1.42; N -3.38 0.53 0.10; Si 1.52 0.18 -3.15; N 0.05 0.67 3.48; Si 0.71 -2.64 -2.26; Si -0.08 3.31 1.27; N 2.56 0.24 2.48"}, "highest_top": {"distance_from_the_lowest_site_Å": 10.2, "film's_bonds_changed_since_then": {"broken": {"Si–N": 5, "Si–Si": 1}, "made": {"Si–N": 4}}, "neighbours_Å": "N 1.86, N 1.90, N 1.91, Si 2.14", "guest's_Bader_charge_e": 0.9, "cell's_moment_μB": 0, "highest_filled_level": {"over_the_film's_valence_edge_eV": 1.33, "share_on_the_guest": 0.09}, "film's_strain_energy_eV": 7.97, "atoms_within_3.6_Å_of_the_guest_xyz": "N 0.29 -0.09 -1.83; N 0.77 1.07 1.37; N 0.66 -1.47 1.03; Si -1.76 1.18 0.25; Si 0.92 1.53 -1.53; Si 1.15 -0.37 2.19; N -2.06 -0.43 1.76; Si 0.27 -2.86 0.13; N -1.44 -2.57 -0.24; N 2.57 1.22 -1.03; Si 1.16 -1.37 -2.51; N -2.81 0.98 -1.06; N 1.06 -2.74 -1.43; Si -2.64 -1.76 0.81; Si 0.94 2.72 1.80; Si -2.29 0.30 -2.57; N -2.25 2.42 1.23"}, "hops": [{"top_eV": 3.16, "neighbours_at_the_top_Å": "N 1.98, N 2.42, N 2.47", "next_site_eV": 1.65, "neighbours_there_Å": "N 1.95, N 2.03, N 2.22", "guest_moves_Å": 0.6, "film's_largest_move_Å": 1.0, "lesser_sites_passed": 3}, {"top_eV": 4.03, "neighbours_at_the_top_Å": "N 1.89, N 2.11, N 2.28", "next_site_eV": 0.92, "neighbours_there_Å": "N 1.96, N 2.10, N 2.28, N 2.34", "guest_moves_Å": 3.2, "film's_largest_move_Å": 0.9, "lesser_sites_passed": 2}, {"top_eV": 2.68, "neighbours_at_the_top_Å": "N 1.95, N 2.12, N 2.22, N 2.48", "next_site_eV": 0.66, "neighbours_there_Å": "N 1.96, N 2.13, N 2.23, N 2.42", "guest_moves_Å": 0.1, "film's_largest_move_Å": 0.8}, {"top_eV": 3.72, "neighbours_at_the_top_Å": "N 1.94, N 2.10, N 2.25, N 2.46, Si 2.52", "next_site_eV": 1.19, "neighbours_there_Å": "N 1.95, N 2.13, N 2.48", "guest_moves_Å": 4.7, "film's_largest_move_Å": 0.6}, {"top_eV": 3.02, "top_is": "the highest point of a pull or a band, as no saddle converged", "neighbours_at_the_top_Å": "N 2.00, N 2.15, Si 2.60", "next_site_eV": 1.7, "neighbours_there_Å": "N 1.94, N 2.15, Si 2.75", "guest_moves_Å": 0.6, "film's_largest_move_Å": 1.1}, {"top_eV": 4.52, "neighbours_at_the_top_Å": "N 1.86, N 1.90, N 1.91, Si 2.14", "next_site_eV": 1.49, "neighbours_there_Å": "N 1.94, N 2.01, N 2.06, N 2.43, Si 2.47", "guest_moves_Å": 3.7, "film's_largest_move_Å": 1.7, "lesser_sites_passed": 3}], "film's_bonds_changed_at_the_end": {"broken": {"Si–N": 5, "Si–Si": 1}, "made": {"Si–N": 5}}, "lasting_change_in_the_film_eV": 0.49}}}, "doubts": ["Some of these results are doubtful; see the notes after them."], "notes_on_the_results": {"doubts": ["At the lowest site in cell 1, the guest binds to or undoes a flaw of the cell's own (N with 2 bonds, N with 4 bonds, Si with 5 bonds), which may hold some of the charge, and may be rarer in a real film.", "In cell 1 a clearly lower chain goes 9.5 Å, so the barrier depends much on the distance that is asked.", "At the lowest site in cell 2, the guest binds to or undoes a flaw of the cell's own (N with 4 bonds, Si with 5 bonds), which may hold some of the charge, and may be rarer in a real film.", "At the lowest site in cell 3, the guest binds to or undoes a flaw of the cell's own (N with 2 bonds, N with 4 bonds), which may hold some of the charge, and may be rarer in a real film.", "At the lowest site in cell 4, the guest binds to or undoes a flaw of the cell's own (N with 2 bonds, N with 4 bonds), which may hold some of the charge, and may be rarer in a real film."]}, "run_times": ["further relaxations at one charge, in r²SCAN at the searches' cutoff, in our DFT code, 4 runs (113 atoms): 732 to 1,268 s each on 8 vCPUs (AMD EPYC).", "a stretch of the search for hops, in r²SCAN at the searches' cutoff, in our DFT code, 15 runs (113 atoms): 653 to 7,461 s each on 8 vCPUs (AMD EPYC).", "searches for saddles and their ends with a learned potential, and not DFT, 8 runs (113 atoms): 284 to 602 s each on one shared H100.", "saddles from proposed paths, in r²SCAN at the searches' cutoff, in our DFT code, 4 runs (113 atoms): 1,097 to 7,580 s each on 8 vCPUs (AMD EPYC, Intel Xeon).", "a stretch of the search for hops, in r²SCAN at the searches' cutoff, in our DFT code, 12 runs (113 atoms): 64 to 7,825 s each on 16 vCPUs (AMD EPYC, Intel Xeon, Intel Xeon 6975P-C).", "bands that could complete a lower chain, in r²SCAN at the searches' cutoff, in our DFT code, 4 runs (113 atoms): 21 to 75 s each on one H100.", "single points in r²SCAN, with the search for lower states, in our DFT code, 16 runs (112 to 113 atoms): 50 to 1,155 s each on 8 vCPUs (AMD EPYC, AMD EPYC 9755, Intel Xeon).", "single points in r²SCAN, then r²SCAN+rVV10, then PBEsol, with the search for lower states, in our DFT code, 9 runs (113 atoms): 96 to 418 s each on 8 vCPUs (AMD EPYC, Intel Xeon).", "single points in HSE06, then DD-PBE0, with the search for lower states, in our DFT code, 5 runs (113 atoms): 455 to 1,120 s each on 16 vCPUs (AMD EPYC, Intel Xeon).", "relaxations of the film with the guest taken out, in r²SCAN at the searches' cutoff, in our DFT code, 4 runs (112 atoms): 115 to 271 s each on 4 vCPUs (AMD EPYC, Intel Xeon).", "single points in HSE06, then DD-PBE0, with the search for lower states, in our DFT code, 2 runs (113 atoms): 21 s each on one H200.", "single points in HSE06, then DD-PBE0, with the search for lower states, in our DFT code, 2 runs (113 atoms): 23 s each on one H100."]}